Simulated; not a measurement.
{"formula": "Li2Se", "space_group": "Fm-3m", "property": "relaxed structure and ground state", "method": {"name": "r²SCAN", "program": "ABINIT 10.8.3", "in_general": "The crystal is relaxed with density functional theory in ABINIT, a plane-wave PAW code, using r²SCAN, a meta-GGA functional, with spin. DFT starts from a learned potential's guess (PET-MAD or PET-OMat) where that lies near the starting structure, and from the starting structure too where the guess goes far. A few collinear magnetic orders are tried wherever a moment survives, and the relaxation keeps the starting symmetry unless such an order lowers it. All this is at 0 K, for perfectly ordered crystals, without zero-point energy, spin–orbit coupling, a Hubbard U or long-range dispersion forces. ABINIT's PAW files are the JTH set, which was made with PBE."}, "structure": {"cell": {"a": 5.991}, "sites": [["Li", "8c", 0.25, 0.25, 0.25], ["Se", "4a", 0, 0, 0]], "relaxed_in": "r²SCAN", "starting_structure": "a measured one from the Crystallography Open Database", "before_relaxation": {"space_group": "Fm-3m", "cell": {"a": 6.005}, "sites": [["Li", "8c", 0.25, 0.25, 0.25], ["Se", "4a", 0, 0, 0]]}}, "values": {"volume_Å3_per_atom": 17.92, "density_g_per_cm3": 2.87, "formation_energy_eV_per_atom": -1.429, "band_gap_eV": 3.47, "least_direct_gap_eV": 4.08, "magnetic_order": "none"}, "measured": ["Measured at an unlisted temperature: a = 6.005 Å (Zintl et al., Zeitschrift für Elektrochemie und angewandte physikalische Chemie 40, 588, 1934; COD 1011373). Cells that old were often given in kX units, and so may be 0.2% too short. The relaxed volume is 0.7% smaller."], "notes_on_the_results": {"notes": ["Relaxed Li₂Se: space group Fm-3m, 3 atoms in the primitive cell, 17.92 Å³ per atom, 2.87 g/cm³", "Neighbours: Li has 4 Se at 2.59 Å [LiSe₄ tetrahedron]. Se has 8 Li at 2.59 Å [SeLi₈ cube]. The shortest Li–Li distance is 3.00 Å.", "Formation energy: −1.429 eV per atom, from bcc Li (space group Im-3m) and trigonal Se (space group P3_121).", "Magnetism: no moments survive from a start with parallel spins.", "Band gap (r²SCAN): 3.47 eV, indirect, from Γ to X. The least direct gap is 4.08 eV, at Γ."]}, "run_times": {"this_calculation": ["ABINIT, r²SCAN single point, 2 runs (3 atoms): 25 s (7×7×7 k-mesh) and 5.7 min (5×5×5 k-mesh, spin-polarised, light settings) on 16 vCPUs.", "The learned potential PET-OMat, finite-difference Hessian to precondition DFT's relaxation (3 atoms): 13 s on 4 vCPUs (AMD EPYC).", "ABINIT, r²SCAN relaxation (3 atoms, 5×5×5 k-mesh, 3 steps): 54 s on 16 vCPUs (Intel Xeon).", "ABINIT, r²SCAN single point with band energies (3 atoms, 6×6×6 k-mesh, bands at 52 k-points): 32 s on 16 vCPUs (AMD EPYC).", "Together these used 2.0 vCPU-hours."]}}